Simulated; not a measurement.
{"formula": "KEuPdO3", "space_group": "C2/m", "property": "orbital make-up of the electronic states", "method": {"name": "r²SCAN, with Löwdin's projections of the states", "program": "our DFT code", "known_error": "In our tests on 61 crystals, our DFT code and VASP agreed within 0.05 eV on a centre and 1 point on a share nine times in ten, but another choice of orbitals often changes a share by 10 to 60% of itself, and typically moves a centre by 0.1 eV, or by 0.3 for an early metal's d and 0.7 for a metal's p."}, "notes": ["Our DFT code projects the states on free atoms' orbitals, made orthogonal by Löwdin's method, and our own script averages over energy, so counts and shares are approximate.", "A shell's centre is the mean energy of the middle 80% of its filled states, over all its element's atoms, and its marks are the means around their 10% and 90% points. Its count includes its share of the bonds, so a formally empty shell has one too.", "What a shell has below the lowest energy that is counted, as in the 2s bands of N, O and F, is left out, so its count can be short.", "Energies are from the valence-band top, and states are counted down to −12 eV, or −17 for K 3p. A shell may have gaps between its marks, so its centre is a mean and needn't be a level. Weight in a distant band can pull a mark far out, and the centre too.", "The shares of the highest filled and the lowest empty state are means over any states that are degenerate with them. Those within 0.3 eV can differ, since a flatter band nearby can outweigh that state.", "The rest of the states lies in shells that aren't named, such as most elements' outer s, or in no orbital, as between the atoms. Most metals' empty p shells aren't projected on, so their neighbours' counts and shares take in part of that weight.", "The d shell of Eu is wide enough to take in part of the neighbours' states, so its weight in the filled states can be too high.", "These states are calculated without spin–orbit coupling, which would split Eu 4f.", "The remaining notes are on the crystal's structure and ground state.", "r²SCAN puts Eu's filled 4f levels too high, which narrows the gap of a compound of divalent Eu or closes it, and its volume can be 5% too small. It also binds trivalent Eu too weakly, by about 0.6 eV for each Eu atom beyond its usual error, in our test against measurement.", "Beside the open 4f shell of trivalent Ce, Eu or Yb, the gap in r²SCAN usually opens at the 4f levels, and was 4 to 8 times too narrow in our tests on five oxides.", "r²SCAN can choose the wrong magnetic order, or give one to a crystal that really has none."], "caution": "The crystal's structure or ground state is in some doubt; see the notes after the results.", "values": {"filled_shells": {"K 3p": {"electrons_per_atom": 5.9, "centre_eV": -13.09, "lower_mark_eV": -13.2, "upper_mark_eV": -13.0}, "Eu 5d": {"electrons_per_atom": 1.2, "centre_eV": -3.26, "lower_mark_eV": -5.1, "upper_mark_eV": -1.0}, "Eu 4f": {"electrons_per_atom": 6.3, "centre_eV": -1.18, "lower_mark_eV": -1.9, "upper_mark_eV": -0.5}, "Pd 4d": {"electrons_per_atom": 8.5, "centre_eV": -2.62, "lower_mark_eV": -5.3, "upper_mark_eV": -0.5}, "O 2p": {"electrons_per_atom": 4.9, "centre_eV": -2.94, "lower_mark_eV": -5.2, "upper_mark_eV": -0.7}}, "shares_within_0.3_eV_of_the_valence_band_top_percent": {"O 2p": 41, "Pd 4d": 37, "Eu 4f": 17, "Eu 5d": 2, "the rest": 3}, "shares_within_0.3_eV_of_the_conduction_band_bottom_percent": {"Eu 4f": 75, "O 2p": 17, "Pd 4d": 5, "Eu 5d": 1, "the rest": 2}, "shares_of_the_highest_filled_state_percent": {"Pd 4d": 47, "O 2p": 45, "Eu 4f": 3, "Eu 5d": 2, "the rest": 3}, "shares_of_the_lowest_empty_state_percent": {"Eu 4f": 87, "O 2p": 9, "Pd 4d": 3, "Eu 5d": 1, "the rest": 1}, "other_spins_edge_below_the_valence_band_top_eV": 0.04, "other_spins_edge_above_the_conduction_band_bottom_eV": 0.74, "top_and_bottom_have_opposite_spins": false}, "structure": {"cell": {"a": 13.132, "b": 3.923, "c": 7.329, "beta": 104.64}, "sites": [["K", "4i", 0.1433, 0, 0.0639], ["Eu", "4i", 0.1509, 0, 0.577], ["Pd", "4i", 0.494, 0, 0.7229], ["O", "4i", 0.0057, 0, 0.3073], ["O", "4i", 0.3323, 0, 0.6321], ["O", "4i", 0.3477, 0, 0.2223]], "relaxed_in": "r²SCAN", "starting_structure": "a measured one from the Crystallography Open Database"}, "ground_state": {"method": "r²SCAN", "program": "our DFT code", "energy_above_hull_meV_per_atom": 0, "magnetic_order": "ferromagnetic", "kind_of_order_is_decided_in_this_method": false}, "notes_on_the_results": {"notes": ["The highest energy at which K 3p holds most of the states is −12.93 eV, and the next band begins 5.80 eV above that.", "The remaining notes are on the crystal's structure and ground state.", "Its Eu has a moment of about 6 μB, which marks it as trivalent, or nearly so. The real trivalent ion has no moment in its ground state, since its orbital moment, which is left out here, cancels its spin. r²SCAN also puts its one empty majority-spin 4f level at or just above the Fermi level, which closes any real gap or makes it far too narrow.", "The magnetic order is undecided, since the lowest states are too close to rank with confidence."]}, "run_times": {"this_property": ["Our DFT code, r²SCAN single point with density of states (12 atoms, 256 k-points, 1,800-point k-mesh for the density of states, spin-polarised): 2.0 min on 16 vCPUs (AMD EPYC)."]}}